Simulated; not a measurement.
{"formula": "RaZnAm2S5", "space_group": "I4/mcm", "property": "magnetic ground state among collinear orders", "method": {"name": "r²SCAN", "program": "dft", "known_error": "On compounds of Ce, Yb and the actinides in our tests, it told rightly whether a magnet has a net moment or is an antiferromagnet in 29 of 41, and gave moments to 30 of 43 that have no magnetic order."}, "notes": ["The moments are spins alone, and a site's is that within a sphere whose radius is about 0.4 of its atom's shortest bond.", "A label such as S1 counts that element's sites, in the structure's order.", "The values with spin–orbit coupling rest on a further run, with no atom moved and the spins started along c. All the others leave it out.", "The polarisation is averaged over about 0.1 eV.", "Nearly all the compounds of Am and Ra from which the hull is built are copies of like elements' compounds, so a missing competing phase is likelier than usual.", "A partly filled 5f shell has several states in r²SCAN, and a calculation can end in one that is up to 0.1 eV per atom above the lowest, with another gap and another ranking of the magnetic orders. In our tests against measurement, r²SCAN bound trivalent americium too weakly, by about 0.8 eV for each Am atom, and tetravalent by 0.4. So it can make americium divalent where it really isn't.", "The moments on americium are the spins alone, without the orbital moment. In trivalent americium, the usual kind, the orbital moment cancels the spin, so americium may really have no moment.", "r²SCAN can give a metal moments that are too large, or that the real one lacks, and can choose the wrong order."], "caution": "Some of these results are doubtful; see the notes after them.", "values": {"magnetic_order": "ferromagnetic", "kind_of_order_is_decided_in_this_method": true, "net_moment_μB_per_formula_unit": 12.0, "magnetisation_T": 0.66, "site_moments_μB": {"Am": 5.89, "S1": -0.18, "S2": -0.08}, "spin_polarisation_at_fermi_level_percent": 100, "whole_band_gap_of_the_insulating_spin_eV": 2.78, "with_spin_orbit": {"sizes_of_spin_moments_μB": {"Am": 5.68, "S": 0.08}, "net_spin_moment_μB_per_formula_unit": 11.69}, "without_it_on_the_same_k_points": {"sizes_of_spin_moments_μB": {"Am": 5.89, "S": {"from": 0.08, "to": 0.18}}, "net_spin_moment_μB_per_formula_unit": 12.0}, "list_of_orders": [{"order": "parallel spins", "energy_meV_per_magnetic_atom": 0}, {"order": "spins opposed in none of the Am–Am pairs at 3.65 Å, none at 4.14 Å, none at 5.85 Å, half at 7.14 Å and half at 7.36 Å", "energy_meV_per_magnetic_atom": 6.5}, {"order": "spins opposed in none of the Am–Am pairs at 3.65 Å, none at 4.14 Å, none at 5.85 Å, all at 7.14 Å and all at 7.36 Å", "energy_meV_per_magnetic_atom": 10.5}, {"order": "spins opposed in all of the Am–Am pairs at 3.65 Å, half at 4.14 Å, all at 5.85 Å, none at 7.14 Å and half at 7.36 Å", "energy_meV_per_magnetic_atom": 39}]}, "structure": {"cell": {"a": 7.832, "c": 13.775}, "sites": [["Ra", "4a", 0, 0, 0.25], ["Zn", "4b", 0, 0.5, 0.25], ["Am", "8h", 0.1649, 0.6649, 0], ["S", "4c", 0, 0, 0], ["S", "16l", 0.1485, 0.6485, 0.3671]], "relaxed_in": "r²SCAN", "starting_structure": "a guess, made by putting other elements into another crystal's structure, with its cell estimated from like compounds, by learned potentials and a fit to DFT's volumes"}, "ground_state": {"method": "r²SCAN", "program": "dft", "energy_above_hull_meV_per_atom": 33}, "notes_on_the_results": {"notes": ["By their coarse meshes of k-points, the list's energies can be several meV off.", "The pairs that S bridges at over 140° are Am–S–Am at 5.85 Å (180°).", "This is the lowest state found from ten collinear starts. The list's distances and energies, per Am, are from rougher runs with fewer k-points, on the structure relaxed from parallel spins. With the full k-points, and relaxed only where that promised a gain, the best other state of short period lies 10.1 meV per Am higher. An order that turns over less often, as with two layers up and two down, lies closer to parallel spins, at +6.3 meV per Am with the full k-points, but isn't counted as the best other state. The list leaves out further states, from +41 up.", "It is a half-metal, with its gap in the minority spin. r²SCAN puts the filled 5f levels of americium too high and the empty ones too low, which can close a gap, and then makes its magnetic order and spin polarisation unreliable.", "Spin–orbit coupling takes the ground state's density of states at the Fermi level from 0.62 to 0.90 per eV per atom. So large a change may come from a sharp peak, and is then unreliable."]}}